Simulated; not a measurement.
{"formula": "Ir4Ga8B", "space_group": "I4_1/acd", "property": "orbital make-up of the electronic states", "method": {"name": "r²SCAN, with Löwdin's projections of the states", "program": "our DFT code", "known_error": "In our tests on 61 crystals, our DFT code and VASP agreed within 0.05 eV on a centre and 1 point on a share nine times in ten, but another choice of orbitals often changes a share by 10 to 60% of itself, and typically moves a centre by 0.1 eV, or by 0.3 for an early metal's d and 0.7 for a metal's p."}, "notes": ["Our DFT code projects the states on free atoms' orbitals, made orthogonal by Löwdin's method, and our own script averages over energy, so counts and shares are approximate.", "A shell's centre is the mean energy of the middle 80% of its filled states, over all its element's atoms, and its marks are the means around their 10% and 90% points. Its count includes its share of the bonds, so a formally empty shell has one too.", "Energies are from the Fermi level, and states are counted down to −12 eV, or −17 for Ga 4s, Ga 4p and B 2p. A shell may have gaps between its marks, so its centre is a mean and needn't be a level. Weight in a distant band can pull a mark far out, and the centre too.", "Densities of states are of both spins, and are converged to about 5%, except beside narrow peaks and in dips. Those at the Fermi level are averaged over about 0.1 eV, so beside a steep edge they take in its tail.", "The rest of the states lies in shells that aren't named, such as most elements' outer s, or in no orbital, as between the atoms. Most metals' empty p shells aren't projected on, so their neighbours' counts and shares take in part of that weight.", "These states are calculated without spin–orbit coupling, which would split Ir 5d."], "values": {"filled_shells": {"Ir 5d": {"electrons_per_atom": 8.0, "centre_eV": -3.22, "lower_mark_eV": -6.1, "upper_mark_eV": -1.3}, "Ga 4s": {"electrons_per_atom": 1.0, "centre_eV": -7.2, "lower_mark_eV": -10.6, "upper_mark_eV": -2.8}, "Ga 4p": {"electrons_per_atom": 2.1, "centre_eV": -4.23, "lower_mark_eV": -9.3, "upper_mark_eV": -0.8}, "B 2p": {"electrons_per_atom": 2.3, "centre_eV": -5.22, "lower_mark_eV": -8.7, "upper_mark_eV": -1.4}}, "states_at_the_fermi_level_per_eV_per_atom": 0.29, "mean_states_per_eV_per_atom_in_ranges_from_the_fermi_level": {"−1.5 to 0 eV": 0.43, "−0.3 to 0 eV": 0.28, "0 to 0.3 eV": 0.23, "0 to 1.5 eV": 0.076}, "shares_at_the_fermi_level_percent": {"Ga 4p": 49, "Ir 5d": 34, "Ga 4s": 6, "B 2p": 4, "the rest": 8}, "states_at_the_fermi_level_per_eV_per_atom_of_its_element": {"Ir 5d": 0.32, "Ga 4s": 0.027, "Ga 4p": 0.23, "B 2p": 0.15}}, "structure": {"origin_choice": 2, "cell": {"a": 8.532, "c": 21.094}, "sites": [["Ir", "16d", 0, 0.25, 0.0228], ["Ir", "16f", 0.1763, 0.4263, 0.125], ["Ga", "32g", 0.0614, 0.035, 0.3117], ["Ga", "32g", 0.0638, 0.0346, 0.4406], ["B", "8b", 0, 0.25, 0.125]], "relaxed_in": "r²SCAN", "starting_structure": "a measured one from the Crystallography Open Database"}, "ground_state": {"method": "r²SCAN", "program": "our DFT code", "energy_above_hull_meV_per_atom": 0, "magnetic_order": "none"}, "notes_on_the_results": {"notes": ["Within 1.5 eV of the Fermi level the density of states, per eV and atom and averaged over about 0.1 eV, is highest (0.68) at the lower end of that range. Unaveraged, it is under 0.002, as in a gap or a very light band, from about +0.63 to +1.18 eV.", "The remaining notes are on the crystal's structure and ground state.", "The ground state's Fermi level lies about 0.7 eV below a gap of about 0.5 eV, with 4 holes between them for every 52 atoms."]}, "run_times": {"this_property": ["Our DFT code, r²SCAN single point with density of states (52 atoms, 5×5×5 k-mesh, 9×9×9 k-mesh for the density of states): 5.4 min on 16 vCPUs (AMD EPYC)."]}}